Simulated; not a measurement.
{"formula": "Cs6RaCl8", "space_group": "Fm-3m", "property": "band gap", "method": {"name": "HSE06, without phonons or spin–orbit coupling, but for the values that name the coupling", "program": "dft"}, "notes": ["The change that spin–orbit coupling makes to the gap is from HSE06 made self-consistent with it.", "The remaining notes are on the crystal's structure and ground state.", "Nearly all the compounds of Ra from which the hull is built are copies of like elements' compounds, so a missing competing phase is likelier than usual."], "values": {"band_gap_eV": 6.22, "gap_type": "direct", "valence_top_at": "Γ", "conduction_bottom_at": "Γ", "least_direct_gap_eV": 6.22, "band_gap_with_spin_orbit_eV": 6.16, "least_direct_gap_with_spin_orbit_eV": 6.16}, "structure": {"cell": {"a": 13.869}, "sites": [["Cs", "24d", 0, 0.25, 0.25], ["Ra", "4a", 0, 0, 0], ["Cl", "8c", 0.25, 0.25, 0.25], ["Cl", "24e", 0.2255, 0, 0]], "relaxed_in": "r²SCAN+rVV10", "starting_structure": "a guess, made by putting other elements into another crystal's structure, with its cell estimated from like compounds, by learned potentials and a fit to DFT's volumes"}, "ground_state": {"method": "r²SCAN+rVV10", "program": "dft", "energy_above_hull_meV_per_atom": 71, "band_gap_eV": 5.45, "band_gap_with_spin_orbit_eV": 5.4, "magnetic_order": "none"}, "notes_on_the_results": {"on_the_method": {"known_error": "In our tests on 19 halides to which it gave over 6 eV, HSE06 was 2 eV narrower than the measured gap on average."}}, "run_times": {"this_property": ["HSE06 single point with band energies (15 atoms, 2×2×2 k-mesh, bands at 1 k-point): 12 s on 32 vCPUs (Intel Xeon).", "HSE06 single point (15 atoms, 2×2×2 k-mesh): 10 s on 16 vCPUs (Intel Xeon).", "HSE06+SOC single point (15 atoms, 2×2×2 k-mesh): 90 s on 32 vCPUs (AMD EPYC).", "Together these used 57 vCPU-minutes."]}}